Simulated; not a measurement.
{"formula": "Rb3MgCd2Cl9", "space_group": "P-3m1", "property": "Bader charges", "method": {"name": "r²SCAN+rVV10, with Bader's analysis of the density", "program": "our DFT code", "known_error": "In our tests on over 100 crystals, our DFT code's and VASP's mean charges of an element differed by 0.01 e in the median, and by about 0.3 e at most, in perchlorates, where our DFT code's match a calculation with all the electrons."}, "notes": ["Sites are numbered by element in the order of the structure's list, and are given only where an element's atoms differ by 0.05 e or more.", "A Bader charge is not an oxidation state: in a salt it's usually smaller, and in an alloy it also counts how the atoms share the space.", "Our own script averages the atoms' charges, and gives any maximum of the density on a bond between two like atoms of a non-metal or metalloid to those atoms.", "The remaining notes are on the crystal's structure and ground state.", "The gap of a halide in r²SCAN+rVV10 is typically 25 to 35% too narrow, by our tests."], "structure": {"cell": {"a": 7.222, "c": 8.851}, "sites": [["Rb", "1a", 0, 0, 0], ["Rb", "2d", "1/3", "2/3", 0.3315], ["Mg", "1b", 0, 0, 0.5], ["Cd", "2d", "1/3", "2/3", 0.8265], ["Cl", "3e", 0.5, 0, 0], ["Cl", "6i", 0.1624, 0.8376, 0.6613]], "relaxed_in": "r²SCAN+rVV10", "starting_structure": "a calculated one from the Alexandria database"}, "values": {"mean_charges_e": {"Rb": 0.89, "Mg": 1.74, "Cd": 1.25, "Cl": -0.77}, "charges_of_unlike_sites_e": {"Cl1": -0.71, "Cl2": -0.79}, "mean_basin_volumes_Å3": {"Rb": 28.6, "Mg": 5.4, "Cd": 15.1, "Cl": 30.9}}, "ground_state": {"method": "r²SCAN+rVV10", "program": "our DFT code", "energy_above_hull_meV_per_atom": 18, "magnetic_order": "none"}, "run_times": {"this_property": ["Our DFT code, r²SCAN+rVV10 single point with Bader charges (15 atoms, 5×5×5 k-mesh): 41 s on 4 vCPUs (Intel Xeon)."]}}